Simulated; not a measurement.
{"formula": "Li3CaP2", "space_group": "Immm", "property": "spin–orbit splittings at the band edges", "method": {"name": "r²SCAN with spin–orbit coupling", "program": "dft", "known_error": "In our tests on 11 semiconductors with no atom heavier than tellurium, r²SCAN's split-off energies were typically 5% under the measured ones (in Carrier and Wei, arXiv:cond-mat/0403409), while its gaps are usually too narrow, and its spin splittings have had only one test against measurement (Sakano et al., arXiv:1205.3005)."}, "notes": ["The bands, and so the gap, were made self-consistent with spin–orbit coupling, with no atom moved.", "The crystal has an inversion, which with time reversal keeps every level twofold, so no band's spins are split.", "Coordinates of k are in the reciprocal axes of the conventional cell.", "The remaining notes are on the crystal's structure and ground state.", "The gap in r²SCAN is typically 20 to 30% too narrow, by our tests."], "structure": {"cell": {"a": 4.115, "b": 7.631, "c": 13.065}, "sites": [["Li", "4g", 0, 0.3367, 0], ["Li", "8l", 0, 0.1847, 0.3376], ["Ca", "4i", 0, 0, 0.139], ["P", "4h", 0, 0.3535, 0.5], ["P", "4j", 0.5, 0, 0.3084]], "relaxed_in": "r²SCAN", "starting_structure": "a calculated one from the Alexandria database"}, "values": {"r²SCAN_gap_without_the_coupling_eV": 1.16, "r²SCAN_gap_with_the_coupling_eV": 1.16, "valence_top_at": "near k = (0, 0.4, 0)", "conduction_bottom_at": "zone-boundary point k = (0.5, 0.5, 0)", "valence_spin_splitting_meV": 0, "valence_spin_splitting_coefficient_α_eV_Å": 0, "conduction_spin_splitting_meV": 0, "conduction_spin_splitting_coefficient_α_eV_Å": 0}, "ground_state": {"method": "r²SCAN", "program": "dft", "energy_above_hull_meV_per_atom": 46, "magnetic_order": "none"}, "notes_on_the_results": {"notes": ["Without the coupling, neither edge is a threefold level that lies clear of the other bands, so no split-off energy is given."]}, "run_times": {"this_property": ["r²SCAN+SOC single point with band energies (12 atoms, 48 k-points, with a search for the band edges over many further k-points): 10 s on 16 vCPUs (Intel Xeon)."]}}